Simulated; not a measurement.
{"formula": "ScFe6Sn6", "space_group": "P6/mmm", "property": "surface energy and work function", "of": {"face": "(0 0 0 1)", "terminations": ["2 Sn, with Sn at 1.50 Å beneath it as cut", "Sn, with 3 Fe at 0.75 Å beneath it as cut"]}, "method": {"name": "r²SCAN on a slab", "program": "dft", "known_error": "In our r²SCAN tests on four faces of Fe and Ni, work functions were 0.25 to 1.0 eV too low, and Fe's mean surface energy matched measurement; other magnets' are untested."}, "notes": ["The slab was started in the crystal's magnetic order, and no other was tried at the face.", "The surface stress is rough: in our test on one face of a metal, it went from 0.8 to 1.9 N/m with the mesh and the thickness.", "The moments are sizes, for each element's outermost atoms, however deep those lie. Each is within a sphere whose radius is about 0.4 of its atom's shortest bond, so a change in that bond at the face changes the value by that alone.", "The cut breaks 28.1 Sn–Sn (3.01 to 3.44 Å) and 24.1 Fe–Sn (2.74 Å) bonds per nm², for the two new faces together.", "The slab's two sides differ, so its energy and stress are their means, and any pair of numbers is in the order of the terminations.", "The slab is bare and stoichiometric. A learned potential (PET-OMat) chose its cut and starting positions, from which r²SCAN relaxed it, with its middle held. A reconstruction may have been missed, and no other thickness was tried.", "The values leave out spin–orbit coupling.", "The remaining notes are on the crystal's structure and ground state.", "r²SCAN puts the magnetic metals Cr, Fe and Co too low in energy beside many of their compounds, so one that has been made can seem unstable, most of all where that element is among its competing phases. r²SCAN puts grey tin, the reference for Sn, about 0.1 eV per atom too far below white tin, the metal (against the real difference in Mehl et al., arXiv:2010.07168). So a metal's formation energy can be about 0.1 eV too high for each Sn atom, as our fit to measured intermetallics also finds, with a wide scatter. That changes its energy above the hull only where elemental Sn is a competing phase.", "r²SCAN can give a metal moments that are too large, or that the real one lacks, and can choose the wrong order."], "values": {"mean_surface_energy_J_per_m2": 1.0, "work_function_eV": [4.57, 4.69], "mean_tensile_surface_stress_averaged_over_directions_N_per_m": 2.6, "outer_atoms_move_out_from_slab_middle_A": [{"Sn": 0.15}, {"Sn": 0.1}], "moment_within_spheres_of_topmost_atoms_μB": [{"Fe": 2.79}, {"Fe": 3.04}], "their_moment_within_spheres_in_the_crystal_μB": [{"Fe": 2.7}, {"Fe": 2.7}]}, "structure": {"cell": {"a": 5.367, "c": 8.91}, "sites": [["Sc", "1a", 0, 0, 0], ["Fe", "6i", 0.5, 0, 0.2467], ["Sn", "2c", "1/3", "2/3", 0], ["Sn", "2d", "1/3", "2/3", 0.5], ["Sn", "2e", 0, 0, 0.3311]], "relaxed_in": "r²SCAN", "starting_structure": "a calculated one from the Materials Project", "slab": {"atoms": 26, "thickness_A": 17.8, "surface_cell": {"a": 5.37, "b": 5.37, "gamma": 120.0}}}, "ground_state": {"method": "r²SCAN", "program": "dft", "energy_above_hull_meV_per_atom": 51, "magnetic_order": "antiferromagnetic"}, "notes_on_the_results": {"notes": ["Another cut of this face gives 0.98 J/m²."]}, "run_times": {"this_property": ["The learned potential PET-OMat, first guess at the structure, which DFT may not use (13 atoms): 14 s on 4 vCPUs (AMD EPYC).", "The learned potential PET-OMat, screening and relaxations of candidate slabs, 3 runs (at most 96 atoms): from 53 s (1 face) to 2.9 min (12 faces) on 16 vCPUs, summing to 4.7 min.", "r²SCAN relaxation in a fixed cell (26 atoms, 49 k-points, spin-polarised, cell with vacuum, 4 steps): 5 s on one H100 GPU.", "r²SCAN relaxation in a fixed cell (52 atoms, 28 k-points, spin-polarised, cell with vacuum, 5 steps): 3.0 min on 16 vCPUs (AMD EPYC).", "r²SCAN single point (26 atoms, 121 k-points, spin-polarised, cell with vacuum): 1.8 min on 4 vCPUs (Intel Xeon 6975P-C).", "r²SCAN single point, 4 runs (spin-polarised): from 22 s (13 atoms, 968 k-points) to 4.4 min (13 atoms, 1,056 k-points) on 16 vCPUs, summing to 10 min.", "r²SCAN single point (13 atoms, 1,078 k-points, spin-polarised): 7 s on one H100 GPU.", "r²SCAN relaxation in a fixed cell, 2 runs (39 atoms, spin-polarised, cell with vacuum, 5 steps): 2.7 min (35 k-points) and 3.7 min (28 k-points) on 16 vCPUs (AMD EPYC).", "r²SCAN single point, 2 runs (39 atoms, spin-polarised, cell with vacuum): 3.1 min (77 k-points) and 5.0 min (66 k-points) on 16 vCPUs (AMD EPYC).", "Together these used 8.8 vCPU-hours and 13 s of an H100.", "These runs were for 4 cuts of its faces together."]}}